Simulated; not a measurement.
{"material": "amorphous SiO₂/largely crystalline HfO₂ with an oxide layer of Al, at 3.6×10¹⁴ cations/cm²", "family": "thinner and thicker dipole layers between amorphous silica and largely crystalline hafnia", "design": {"dopant": "Al", "codopant": null, "share": 50, "cations": 4}, "added_cations_1e14_per_cm2": {"Al": 3.63}, "method": "Learned potentials made this structure. NEP89 quenched the two films, and PET-MAD relaxed them, and then, with every mass set to 25 u, melted the middle of the stack at 5000 K, held it at 3200 K for 4.5 ps, cooled it to 1400 K in 9 ps and then to 100 K, and relaxed it. r²SCAN at 500 eV (PAW, Γ point, dipole correction) then relaxed it for up to 12 steps, towards 0.12 eV/Å. Atoms tagged 0 stayed where the potentials put them, and those tagged 2 moved as one body. The undoped stacks' and crystalline oxides' values were calculated beforehand in the DFT code, with the same PAW files. A threshold shift is the vacuum step of a blank, which is the same stack with a layer of HfO₂, less this stack's. The blank's layer has as many cations as this one. What HSE06 adds to the blank is taken from a blank with eight. No cell was tested for whether bonds still join the silica to the hafnia.", "check_against_measurements": "At this dose the method failed its check. With La, Al and Y, mean shifts from the blank were 0.165 V off, where predicting no shift gives 0.166, though the three came out in the measured order. From the stack with no layer, which wasn't the check's zero, they were 0.05 V off. The measured values were interpolated or scaled from other doses, and the other elements and quantities are unchecked at this one. Measured with Al alone, in other stacks: +40 mV for each 10¹⁴/cm² (Suarez-Segovia et al., IEEE Electron Device Letters), and +0.12 V for 0.56 nm of its oxide (Zheng et al., IEEE Transactions on Electron Devices, 2022).", "limits": "There is no silicon channel, gate metal or fixed charge, and the layer was put at the interface by hand. The potentials have no explicit long-range electrostatics. PET-MAD's energies favour large dipoles more than r²SCAN's do, so it probably exaggerates differences between layers. The slab's free faces can set its gap. The melt's height is fixed by an assumed volume for each oxide, which the added thickness mostly repeats.", "note": "This is one small glass. Its step scatters from glass to glass by 0.6 to 1.2 V, depending on the layer, so only the mean of many is a prediction. A state's shares are as the DFT code divides it among the atoms, and another division would give other shares.", "zero_of_the_shifts": "The blank only adds HfO₂ to HfO₂, which should shift nothing, yet its vacuum step lies 0.21 ± 0.05 V from that of the stack with no layer, for an unknown cause. So the zero of these shifts is unsure by about that much, and those from the blank were mostly more negative than the measured ones.", "threshold_shift_of_all_cells_V": {"mean": 0.254, "standard_error": 0.081, "cells": 128, "mean_from_the_stack_with_no_layer": 0.468}, "r2SCAN": {"vacuum_step_hafnia_less_silica_eV": -2.217, "slab_gap_eV": 3.828, "highest_filled_state_shares": {"O": 0.94, "Si": 0.02, "Hf": 0.04, "Al": 0.0}, "lowest_empty_state_shares": {"O": 0.4, "Si": 0.01, "Hf": 0.59, "Al": 0.01}, "threshold_shift_V": 1.23, "largest_force_left_eV_per_angstrom": 0.117, "dopants": {"Al": {"effective_coordination_number": 3.71, "oxygen_bond_angstrom": 1.749, "share_of_its_oxygens_on_Si": 0.33, "share_of_its_oxygens_on_Hf": 0.67}}, "Si_O_Si_bridges": 41, "oxygens_on_one_Si": 14, "O_O_bonds": 0}, "structure_from_the_learned_potentials": {"cell_angstrom": [10.5, 10.5, 28.0], "elements": "O O Si O O O O O O Si Si O Si Si Si O O O Si O O O Si O O O Si Si O O Si O O O Si O Si O O Si O O O O O Si O Si O Si Si O O Si Si Si O O O O O Si O O O O Si Si O O O O Hf Hf O Hf O O Hf O Hf O O Hf Hf O Hf O Hf O O O O O O Hf O O O O O Hf O Hf O O Hf Hf O O Hf O O O O O O O O O Hf O O O O Hf O O Hf Hf Hf O O Hf O Hf Hf O O O O O Hf O O Al O O Al Al O O O Al", "tags": "1000010001111101010001000001111010010001110111011001110010010001001010101112121211112221212222111111221111212121222121221211221211112222222211221111111111", "positions_angstrom": [[5.29, 4.354, 10.445], [2.27, 1.735, 8.641], [4.449, 5.534, 6.443], [8.019, 7.15, 5.451], [8.524, 3.012, 6.675], [0.876, 6.378, 11.214], [5.318, 6.712, 5.702], [0.569, 9.319, 8.891], [6.514, 10.289, 7.941], [2.732, 0.74, 9.848], [0.961, 9.484, 15.463], [5.666, 8.381, 9.836], [0.619, 1.474, 11.941], [2.608, 0.961, 14.101], [6.81, 8.898, 8.758], [9.749, 0.78, 12.472], [5.598, 1.404, 6.078], [8.31, 9.061, 9.389], [6.651, 0.181, 6.343], [6.735, 7.722, 7.648], [9.37, 0.597, 8.094], [2.882, 1.478, 15.582], [8.494, 4.187, 7.788], [1.124, 5.967, 8.566], [9.398, 8.479, 7.142], [2.342, 7.92, 7.42], [1.857, 1.486, 7.053], [9.398, 3.4, 10.436], [4.039, 1.157, 10.694], [10.076, 5.576, 13.523], [6.3, 5.285, 15.337], [7.057, 4.287, 8.488], [8.129, 3.337, 13.3], [2.818, 5.676, 6.349], [5.484, 4.293, 8.833], [1.58, 1.84, 13.214], [4.62, 2.615, 6.576], [8.17, 0.663, 5.906], [8.886, 5.684, 7.372], [4.354, 7.993, 10.74], [1.852, 9.982, 14.256], [4.541, 6.597, 11.706], [1.88, 10.378, 6.821], [1.726, 8.647, 16.685], [0.269, 2.842, 11.124], [1.9, 6.246, 9.974], [4.791, 5.529, 8.039], [9.956, 6.009, 11.907], [6.258, 0.527, 11.98], [1.972, 9.331, 8.055], [1.638, 6.504, 7.1], [9.191, 4.915, 11.023], [8.182, 2.419, 10.788], [4.027, 4.998, 11.225], [9.27, 1.555, 6.771], [6.573, 7.714, 6.029], [2.943, 7.52, 10.032], [0.367, 1.914, 6.494], [4.869, 4.063, 5.843], [5.318, 5.107, 14.136], [4.868, 2.918, 8.177], [9.285, 6.987, 6.489], [3.149, 9.836, 9.046], [3.356, 4.62, 12.613], [9.59, 3.572, 8.816], [6.321, 9.27, 5.556], [4.685, 0.298, 11.938], [9.541, 9.507, 8.398], [1.514, 0.557, 10.917], [3.066, 2.214, 6.256], [2.858, 4.962, 10.119], [0.346, 6.641, 6.098], [5.244, 6.649, 18.37], [5.136, 9.966, 18.159], [5.97, 10.075, 16.394], [3.315, 0.735, 21.012], [7.625, 6.058, 14.697], [8.564, 9.827, 20.533], [6.763, 1.921, 16.562], [6.813, 7.422, 22.547], [7.888, 1.53, 12.56], [6.993, 3.868, 15.814], [10.272, 5.928, 18.89], [8.214, 9.372, 18.379], [10.314, 5.983, 21.023], [3.31, 4.609, 22.497], [8.568, 3.318, 22.12], [4.2, 9.23, 11.758], [5.066, 8.57, 22.117], [1.62, 6.138, 16.923], [1.566, 7.099, 20.731], [5.063, 1.854, 20.726], [5.065, 7.101, 20.729], [3.312, 9.859, 22.48], [9.243, 5.411, 16.625], [10.218, 7.117, 17.12], [6.98, 5.692, 18.9], [10.461, 3.459, 18.336], [8.392, 0.336, 16.787], [4.056, 8.142, 17.561], [10.313, 7.421, 22.546], [3.315, 5.982, 21.023], [10.382, 0.671, 18.903], [9.913, 1.864, 17.207], [4.008, 0.764, 13.336], [10.238, 8.56, 18.582], [6.814, 5.985, 21.02], [8.666, 4.59, 18.41], [10.318, 2.168, 22.54], [6.828, 0.397, 18.884], [8.565, 8.573, 22.118], [7.188, 1.23, 14.699], [8.57, 4.577, 20.54], [1.569, 1.853, 20.721], [1.56, 9.824, 20.533], [8.469, 8.11, 16.814], [6.817, 9.865, 22.489], [0.553, 0.187, 16.509], [5.07, 9.826, 20.534], [10.319, 4.611, 22.498], [1.267, 9.858, 18.418], [3.315, 2.165, 22.547], [6.423, 8.375, 18.63], [3.13, 0.35, 18.441], [5.06, 4.575, 20.541], [5.064, 3.318, 22.122], [9.985, 2.805, 15.521], [6.815, 4.612, 22.491], [1.661, 4.718, 18.411], [8.781, 7.565, 14.02], [8.993, 4.284, 14.689], [3.407, 5.844, 18.92], [8.563, 7.102, 20.729], [10.316, 0.734, 21.014], [6.814, 2.171, 22.543], [1.565, 8.568, 22.118], [6.814, 0.736, 21.015], [3.317, 7.419, 22.549], [10.314, 9.863, 22.488], [8.566, 1.853, 20.727], [10.413, 8.296, 15.068], [8.117, 2.719, 17.837], [1.567, 3.317, 22.119], [1.565, 4.573, 20.538], [3.252, 6.994, 14.759], [2.915, 7.307, 16.399], [5.546, 5.983, 16.576], [9.085, 7.367, 12.109], [3.929, 5.938, 13.616], [7.389, 10.093, 15.375], [7.676, 9.097, 14.037], [5.038, 1.772, 17.44], [2.553, 3.174, 17.782], [3.336, 1.798, 17.2]]}, "structure_after_r2SCAN": {"cell_angstrom": [10.5, 10.5, 28.0], "elements": "O O Si O O O O O O Si Si O Si Si Si O O O Si O O O Si O O O Si Si O O Si O O O Si O Si O O Si O O O O O Si O Si O Si Si O O Si Si Si O O O O O Si O O O O Si Si O O O O Hf Hf O Hf O O Hf O Hf O O Hf Hf O Hf O Hf O O O O O O Hf O O O O O Hf O Hf O O Hf Hf O O Hf O O O O O O O O O Hf O O O O Hf O O Hf Hf Hf O O Hf O Hf Hf O O O O O Hf O O Al O O Al Al O O O Al", "tags": "1000010001111101010001000001111010010001110111011001110010010001001010101112121211112221212222111111221111212121222121221211221211112222222211221111111111", "positions_angstrom": [[5.311, 4.351, 10.443], [2.27, 1.735, 8.641], [4.449, 5.534, 6.443], [8.019, 7.15, 5.451], [8.524, 3.012, 6.675], [0.954, 6.46, 11.179], [5.318, 6.712, 5.702], [0.569, 9.319, 8.891], [6.514, 10.289, 7.941], [2.816, 0.758, 9.825], [1.384, 9.471, 15.371], [5.696, 8.393, 9.841], [0.772, 1.536, 11.945], [2.847, 1.083, 14.031], [6.81, 8.898, 8.758], [9.924, 0.818, 12.493], [5.598, 1.404, 6.078], [8.313, 9.058, 9.387], [6.651, 0.181, 6.343], [6.735, 7.722, 7.648], [9.37, 0.597, 8.094], [3.161, 1.573, 15.526], [8.494, 4.187, 7.788], [1.124, 5.967, 8.566], [9.398, 8.479, 7.142], [2.342, 7.92, 7.42], [1.857, 1.486, 7.053], [9.484, 3.423, 10.434], [4.185, 1.152, 10.589], [10.303, 5.592, 13.459], [6.6, 5.286, 15.276], [7.057, 4.287, 8.488], [8.364, 3.343, 13.264], [2.818, 5.676, 6.349], [5.484, 4.293, 8.833], [1.745, 1.933, 13.205], [4.62, 2.615, 6.576], [8.17, 0.663, 5.906], [8.886, 5.684, 7.372], [4.401, 8.02, 10.75], [2.189, 10.058, 14.15], [4.619, 6.617, 11.697], [1.88, 10.378, 6.821], [2.221, 8.694, 16.581], [0.372, 2.878, 11.108], [1.956, 6.264, 9.946], [4.791, 5.529, 8.039], [10.063, 6.04, 11.87], [6.42, 0.501, 11.928], [1.972, 9.331, 8.055], [1.638, 6.504, 7.1], [9.285, 4.944, 11.004], [8.285, 2.424, 10.793], [4.069, 5.005, 11.234], [9.27, 1.555, 6.771], [6.573, 7.714, 6.029], [3.024, 7.513, 10.01], [0.367, 1.914, 6.494], [4.869, 4.063, 5.843], [5.635, 5.096, 14.061], [4.868, 2.918, 8.177], [9.285, 6.987, 6.489], [3.149, 9.836, 9.046], [3.527, 4.649, 12.678], [9.59, 3.572, 8.816], [6.321, 9.27, 5.556], [4.839, 0.333, 11.854], [9.541, 9.507, 8.398], [1.656, 0.594, 10.95], [3.066, 2.214, 6.256], [2.871, 4.957, 10.163], [0.346, 6.641, 6.098], [5.741, 6.687, 18.311], [5.597, 9.993, 18.106], [6.427, 10.038, 16.36], [3.828, 0.765, 20.92], [7.919, 6.09, 14.706], [9.078, 9.857, 20.441], [7.212, 1.946, 16.558], [7.327, 7.452, 22.454], [8.052, 1.516, 12.541], [7.332, 3.9, 15.802], [10.774, 5.947, 18.801], [8.697, 9.402, 18.278], [10.828, 6.013, 20.931], [3.824, 4.639, 22.405], [9.081, 3.348, 22.027], [4.277, 9.276, 11.754], [5.579, 8.6, 22.025], [2.123, 6.185, 16.848], [2.079, 7.129, 20.639], [5.577, 1.884, 20.634], [5.578, 7.131, 20.636], [3.826, 9.889, 22.388], [9.697, 5.457, 16.531], [10.709, 7.127, 17.028], [7.484, 5.726, 18.793], [10.988, 3.495, 18.169], [8.836, 0.373, 16.688], [4.521, 8.197, 17.548], [10.826, 7.451, 22.454], [3.828, 6.012, 20.931], [10.882, 0.704, 18.812], [10.381, 1.885, 17.095], [4.222, 0.936, 13.226], [10.719, 8.568, 18.499], [7.327, 6.015, 20.928], [9.172, 4.616, 18.317], [10.832, 2.198, 22.448], [7.325, 0.449, 18.782], [9.078, 8.603, 22.026], [7.505, 1.276, 14.677], [9.083, 4.607, 20.448], [2.082, 1.883, 20.629], [2.074, 9.855, 20.441], [8.957, 8.146, 16.705], [7.33, 9.895, 22.397], [0.942, 0.155, 16.429], [5.584, 9.856, 20.442], [10.833, 4.641, 22.405], [1.74, 9.867, 18.321], [3.828, 2.195, 22.454], [6.933, 8.406, 18.566], [3.581, 0.386, 18.364], [5.574, 4.605, 20.448], [5.578, 3.348, 22.029], [10.305, 2.805, 15.411], [7.329, 4.642, 22.399], [2.175, 4.754, 18.324], [9.109, 7.58, 14.064], [9.274, 4.274, 14.618], [3.9, 5.898, 18.853], [9.077, 7.132, 20.637], [10.83, 0.764, 20.921], [7.328, 2.201, 22.45], [2.078, 8.599, 22.026], [7.328, 0.766, 20.922], [3.831, 7.449, 22.457], [10.828, 9.893, 22.396], [9.08, 1.883, 20.634], [10.875, 8.25, 14.987], [8.612, 2.756, 17.783], [2.081, 3.348, 22.027], [2.078, 4.604, 20.446], [3.712, 7.122, 14.687], [3.423, 7.356, 16.343], [5.828, 5.985, 16.508], [9.199, 7.384, 12.134], [4.26, 5.982, 13.558], [7.8, 10.148, 15.314], [8.097, 9.171, 13.98], [5.465, 1.739, 17.348], [3.143, 3.246, 17.754], [3.766, 1.818, 17.111]]}, "run_times": ["melt and quench of 2 cells with the learned potential PET-MAD, 64 runs (154 atoms): 1,910 to 7,190 s each on 4 vCPUs (AMD EPYC, Intel Xeon).", "r²SCAN relaxation, 128 runs (154 atoms): 103 to 840 s each on 16 vCPUs (AMD EPYC, Intel Xeon).", "HSE06 single point, 4 runs (154 atoms): 361 to 595 s each on 16 vCPUs (AMD EPYC)."]}